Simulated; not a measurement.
{"formula": "TaRuP", "space_group": "Pnma", "property": "Bader charges", "method": {"name": "r²SCAN, with Bader's analysis of the density", "program": "our DFT code", "known_error": "In our tests on over 100 crystals, our DFT code's and VASP's mean charges of an element differed by 0.01 e in the median, and by about 0.3 e at most, in perchlorates, where our DFT code's match a calculation with all the electrons."}, "notes": ["A Bader charge is not an oxidation state: in a salt it's usually smaller, and in an alloy it also counts how the atoms share the space.", "Our own script averages the atoms' charges, and gives any maximum of the density on a bond between two like atoms of a non-metal or metalloid to those atoms.", "Electrons between the atoms, as in an electride, count as an atom's unless the density has a maximum there.", "The values leave out spin–orbit coupling."], "structure": {"cell": {"a": 6.301, "b": 3.711, "c": 7.162}, "sites": [["Ta", "4c", 0.0244, 0.25, 0.1718], ["Ru", "4c", 0.1451, 0.25, 0.5636], ["P", "4c", 0.2678, 0.25, 0.8753]], "relaxed_in": "r²SCAN", "starting_structure": "a calculated one from the Materials Project"}, "values": {"mean_charges_e": {"Ta": 1.41, "Ru": -0.45, "P": -0.96}, "mean_basin_volumes_Å3": {"Ta": 13.1, "Ru": 14.7, "P": 14.1}}, "ground_state": {"method": "r²SCAN", "program": "our DFT code", "energy_above_hull_meV_per_atom": 0, "magnetic_order": "none"}, "run_times": {"this_property": ["Our DFT code, r²SCAN single point with Bader charges (12 atoms, 540 k-points): 50 s on 4 vCPUs (AMD EPYC)."]}}